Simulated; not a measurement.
{"formula": "KAg2MnCl8", "space_group": "P-1", "property": "electric field gradients and quadrupole couplings", "method": {"name": "r²SCAN+U+rVV10 (U = 1.7 eV on Mn)", "program": "dft", "known_error": "In our tests on 74 crystals, none a known magnet or with a U, 83 quadrupole couplings lay typically 10% from the measured ones, but small ones can be far off, and in four salts with nearly degenerate d orbitals Fe's Mössbauer splittings were mostly 1.6 to 3 times too large."}, "notes": ["The gradients are for atoms at rest. Vzz is the tensor's principal value of largest size. A coupling is the size of eQVzz/h, for the isotope's tabulated quadrupole moment Q (Stone, IAEA, INDC(NDS)-0833, 2021). A site's number counts its element's sites in the structure's order.", "The gradients are those of the magnetic state, whose order, uneven filling of the orbitals or slight distortion can give a site a gradient or an asymmetry that the structure's symmetry forbids. Where it makes a site's atoms differ, the largest is given. An NQR line leaves out the hyperfine field of that order, which would split it.", "The remaining notes are on the crystal's structure and ground state.", "r²SCAN+U+rVV10 can choose the wrong magnetic order, or give one to a crystal that really has none."], "caution": "Some of these results are doubtful; see the notes after them.", "structure": {"cell": {"a": 6.336, "b": 6.476, "c": 8.055, "alpha": 98.49, "beta": 115.43, "gamma": 80.15}, "sites": [["K", "1a", 0, 0, 0], ["Ag", "2i", 0.4593, 0.3866, 0.7652], ["Mn", "1b", 0, 0, 0.5], ["Cl", "2i", 0.1539, 0.2747, 0.4583], ["Cl", "2i", 0.2422, 0.7406, 0.3537], ["Cl", "2i", 0.2236, 0.4941, 0.9485], ["Cl", "2i", 0.315, 0.9521, 0.7778]], "relaxed_in": "r²SCAN+U+rVV10 (U = 1.7 eV on Mn)", "starting_structure": "a calculated one from the Alexandria database"}, "values": {"sites": {"K": {"Vzz_1e21_V_per_m2": 1.86, "asymmetry": 0.86, "isotope": "39K", "quadrupole_coupling_size_MHz": 2.71, "highest_NQR_line_MHz": 1.51}, "Ag": {"Vzz_1e21_V_per_m2": 1.36, "asymmetry": 0.77}, "Mn": {"Vzz_1e21_V_per_m2": -0.64, "asymmetry": 0.78, "isotope": "55Mn", "quadrupole_coupling_size_MHz": 5.1, "highest_NQR_line_MHz": 1.4}, "Cl1": {"Vzz_1e21_V_per_m2": -15.1, "asymmetry": 0.73, "Vzz_axis": "at 88° to its shortest bond (to Mn)", "isotope": "35Cl", "quadrupole_coupling_size_MHz": 29.8, "highest_NQR_line_MHz": 16.2}, "Cl2": {"Vzz_1e21_V_per_m2": 20.5, "asymmetry": 0.14, "Vzz_axis": "towards a neighbouring Ag", "isotope": "35Cl", "quadrupole_coupling_size_MHz": 40.5, "highest_NQR_line_MHz": 20.3}, "Cl3": {"Vzz_1e21_V_per_m2": -14.2, "asymmetry": 0.4, "Vzz_axis": "at 89° to its shortest bond (to Ag)", "isotope": "35Cl", "quadrupole_coupling_size_MHz": 28.1, "highest_NQR_line_MHz": 14.4}, "Cl4": {"Vzz_1e21_V_per_m2": 16.0, "asymmetry": 0.06, "Vzz_axis": "towards a neighbouring Mn", "isotope": "35Cl", "quadrupole_coupling_size_MHz": 31.7, "highest_NQR_line_MHz": 15.9}}}, "ground_state": {"method": "r²SCAN+U+rVV10", "program": "dft", "energy_above_hull_meV_per_atom": 57, "magnetic_order": "antiferromagnetic"}, "notes_on_the_results": {"notes": ["By Löwdin's projections, Cl1's p orbital along the axis of Vzz holds 1.96 electrons, and the two across it 1.74 each on average; Cl2's p orbital along the axis of Vzz holds 1.66 electrons, and the two across it 1.95 each on average; Cl4's p orbital along the axis of Vzz holds 1.66 electrons, and the two across it 1.94 each on average. These counts move charge from anions to cations, so they compare only between sites with like neighbours, and to about 0.03 electron. In our tests such counts followed large changes of a gradient, but not always those of about 10%.", "Where the asymmetry is near 1, Vzz's sign and axis say little.", "The remaining notes are on the crystal's structure and ground state.", "The crystal's relaxation moved far from the starting structure.", "Started from a learned potential's guess instead, DFT relaxes the crystal into another form, with space group P-1 and 25.04 Å³ per atom, which is 12 meV per atom lower, and which the energy above the hull doesn't count.", "The electrons with a U may settle in several states, and this is the lowest that a search found in this cell.", "The crystal has moments on Ag, which has no U, and in our tests on such compounds the gap in r²SCAN+U+rVV10 was typically a third of HSE06's."]}, "run_times": {"this_property": ["r²SCAN+U+rVV10 single point with electric field gradients (24 atoms, 72 k-points, spin-polarised): 55 s on 16 vCPUs (Intel Xeon).", "r²SCAN+U+rVV10 single point (24 atoms, 72 k-points, spin-polarised): 2.3 min on 16 vCPUs (Intel Xeon).", "Together these used 51 vCPU-minutes."]}}